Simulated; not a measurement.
{"film": "amorphous In–Zn oxide (In:Zn = 2:1)", "defect": "an oxygen vacancy", "method": "Plane-wave PAW DFT in VASP 6.6.1, with the potentials In_d, Ga_d_GW, Zn, O and H, at 450 eV, in a periodic amorphous cell of about 72 metal atoms, made self-consistent at the one k-point (¼, ¼, ¼). Each run begins with a rough one in PBEsol, which in a charged cell gives a BRMIX warning, as it starts from neutral atoms. Every run is a single point at a structure that r²SCAN relaxed in our DFT code, in a cell that a learned potential had quenched. A defect's structure is a minimum from a search about one site. It needn't be the lowest there, nor its charge the stable one. The cell has one defect for about 100 O, and a uniform background cancels any charge. Its O are matched to the perfect film's by the least movement, which also names any vacant site, and a distance from the defect is from the nearest of that site and its H. r²SCAN and LAK are meta-GGAs, and HSE06 is a screened hybrid. A quadrupole coupling, as NMR sees it, is C_Q = eQV_zz/h, where V_zz is the largest principal value in size of the electric field gradient at the nucleus, with the atoms at rest and no spin. η is that tensor's asymmetry, from 0 to 1, and near 1 the sign of C_Q means little. Q is 2.85783 for ²H, −25.58 for ¹⁷O, 772 for ¹¹⁵In, 107 for ⁷¹Ga and 122 for ⁶⁷Zn, in mb (Pyykkö, Mol. Phys. 116, 1328, 2018), the last good to 8%. The cores are frozen, so their polarisation is left out. The atoms described are any H, any hydroxyl's O, the nearest metal to any H on metal and, where electrons are trapped, the nearby metal or pair of metals whose spheres gain most s electrons in r²SCAN. Beside an H, those must also match the metals that hold the electrons in our DFT code. If that leaves no O or no metal, the most changed one is added, which is that within 4 Å whose 1s level the defect moves most, up or down. In, Ga and Zn count as bonded to O within 2.65, 2.35 and 2.5 Å, and to H within 2.45, 2.2 and 2.25, and H to O within 1.3.", "film's_making": "The film is modelled by 8 cubic, periodic and stoichiometric cells of 168 atoms, with no surface and no hydrogen of their own. A learned potential cooled each from a melt, at 30 K/ps from 1,900 to 700 K, at no pressure. Most compositions were cooled more slowly, but those like this one then tend to crystallise. r²SCAN relaxed the cells to zero pressure, though a cube keeps a shear stress of about 1 GPa, and aged them: it put a vacancy (neutral, and +2) or a proton at each O, or a hydride beside each metal atom, relaxed, undid that and relaxed again, and kept any form that was over 0.04 eV lower with no O–O or metal–metal bond. A wider search can still find lower ones. A sputtered or ALD film isn't made so, and its structure may differ.", "known_errors": "Against PySCF's r²SCAN with all electrons in 11 small molecules, the gradients at In, Ga and Zn were on average 10 to 12% too small with the usual potentials, and 2 to 4% with semicore ones, which free the next s and p shells. With either they were about 4% too small at O, and 3% too large at H. In four cells of amorphous InGaZnO₄, semicore potentials raised In's by 10%, Ga's by 9% and Zn's by 4%. No value here is corrected for that. In five defects' cells with the usual potentials, a cutoff of 600 eV or four k-points moved an element's in r²SCAN by under 1% on average. No larger cell was tried, and no second code has repeated a film.", "lab_check": "Against seven measured couplings of Zn, Ga and O in crystalline oxides and hydroxides, r²SCAN's median miss was 20%, which misses our bar of 15%, LAK's 20% and HSE06's 18%. r²SCAN's were 20 to 26% too small at three Ga, 43% at the one Zn, and up to 17% too large at three O. With semicore potentials, which we tried afterwards, its median miss was 18%. We found none at In or H, or in a film.", "series": "Quadrupole couplings: oxygen vacancies in amorphous In–Zn oxide (In:Zn = 2:1)", "cell": {"name": "cell 5, site 156, from a later search", "atoms_with_no_defect": "In48 Zn24 O96", "side_Å": 12.98, "film's_density_g/cm³": 6.48}, "charge": "+2", "metals_about_the_vacant_site_in_the_perfect_film": "In3", "atoms_within_4_Å_of_the_defect_or_described_below,_by_their_numbers_in_this_cell,_xyz_in_Å": "the vacant site: 0.00 0.00 0.00; O 75: 1.45 -0.12 -1.22; In 46: 1.72 0.36 0.83; O 150: 0.57 -1.57 1.17; In 6: 0.48 -2.01 -0.84; O 138: -1.84 0.59 -1.17; In 0: -2.30 -0.03 0.91; O 122: -1.87 -2.06 -0.14; O 81: 0.71 1.36 2.40; In 36: -0.29 0.60 -2.88; O 86: -0.45 -1.56 -2.62; In 19: -1.40 2.80 -0.64; O 113: -1.64 -0.75 2.68; O 156: -2.12 2.08 1.28; Zn 60: -2.45 -1.42 -1.92; O 97: 3.04 1.93 0.38; In 8: -1.28 -2.81 1.91; O 110: 3.23 -1.12 1.42; O 164: -0.67 2.68 -2.56; Zn 59: 2.83 0.17 -2.72; O 93: -0.04 3.88 0.62", "nuclei": [{"nucleus": "¹⁷O of atom 75", "is": "the most changed O within 4 Å", "neighbours_(and_how_many_O_each_metal_has)": "Zn at 2.06 Å (4 O), In at 2.12 Å (5 O), In at 2.16 Å (5 O), In at 2.52 Å (6 O)", "from_the_defect_Å": 1.9, "in_the_perfect_film": "Zn at 1.97 Å (4 O), Zn at 2.00 Å (4 O), In at 2.16 Å (6 O), In at 2.41 Å (5 O)", "moved_from_there_Å": 1.23, "in_the_perfect_film_in_r²SCAN": {"C_Q_MHz": -2.48, "η": 0.57}, "C_Q_MHz": {"r²SCAN": -2.23, "LAK": -2.11, "HSE06": -2.32}, "η": {"r²SCAN": 0.33, "LAK": 0.21, "HSE06": 0.43}}, {"nucleus": "¹¹⁵In of atom 0", "is": "the most changed metal within 4 Å", "neighbours": "O at 2.03, 2.07, 2.15, 2.21 and 2.33 Å; nearest metal In at 3.10 Å", "from_the_defect_Å": 2.47, "in_the_perfect_film": "O at 2.08, 2.14, 2.16, 2.18, 2.32 and 2.42 Å; nearest metal Zn at 3.05 Å", "moved_from_there_Å": 0.29, "in_the_perfect_film_in_r²SCAN": {"C_Q_MHz": -157, "η": 0.57}, "C_Q_MHz": {"r²SCAN": -260, "LAK": -257, "HSE06": -276}, "η": {"r²SCAN": 0.33, "LAK": 0.32, "HSE06": 0.33}}], "other_atoms_within_4_Å": {"columns": "the atom (and its neighbours), its distance from the defect in Å, C_Q in MHz in the perfect film in r²SCAN, the same here in r²SCAN, LAK and HSE06, and η here in r²SCAN", "rows": ["In 46 (5 O) 1.95 -208 212 210 224 0.20", "O 150 (In4) 2.04 2.92 3.02 2.87 3.14 0.22", "In 6 (5 O, was 6 O) 2.23 171 273 271 288 0.78", "O 138 (In4Zn) 2.26 2.53 1.79 1.71 1.84 0.75", "O 122 (In3Zn2) 2.79 2.69 -2.17 -2.05 -2.25 0.78", "O 81 (In4) 2.84 -2.30 -3.36 -3.18 -3.54 0.03", "In 36 (6 O, was 5 O) 2.95 166 145 144 152 0.22", "O 86 (In3Zn) 3.09 -3.47 3.18 2.96 3.41 0.96", "In 19 (5 O) 3.20 376 341 338 359 0.27", "O 113 (In3Zn) 3.23 3.17 -3.76 -3.53 -3.96 0.78", "O 156 (In3Zn) 3.24 -2.15 -2.15 -2.07 -2.23 0.51", "Zn 60 (5 O) 3.43 -14.4 26.4 27.0 26.4 0.27", "O 97 (In3) 3.62 5.54 5.41 5.08 5.67 0.24", "In 8 (6 O) 3.64 166 137 135 145 0.73", "O 110 (In2Zn2) 3.70 -2.02 -3.01 -2.97 -3.03 0.16", "O 164 (In3) 3.77 5.99 5.88 5.42 6.20 0.39", "Zn 59 (4 O) 3.93 -12.8 -12.7 -12.9 -13.1 0.34", "O 93 (In4) 3.93 2.51 2.38 2.26 2.45 0.75"]}, "run_times": ["r²SCAN ground state, with core levels and field gradients, in VASP, 2 runs (167 to 168 atoms): 758 to 785 s each on 16 vCPUs (AMD EPYC, Intel Xeon).", "LAK ground state, with core levels and field gradients, in VASP (167 atoms): 845 s on 16 vCPUs (Intel Xeon).", "HSE06 ground state, with core levels and field gradients, in VASP (167 atoms): 2,767 s on 16 vCPUs (AMD EPYC)."]}